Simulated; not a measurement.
{"formula": "Cu3Sn", "space_group": "P6_3/mmc", "property": "dilute substitutional solute", "of": {"solute": "Mn"}, "method": {"name": "r²SCAN supercell, relaxed in a fixed cell and corrected for its strain", "program": "dft", "known_error": "In pure non-magnetic metals, plain r²SCAN missed 22 measured heats of solution by 0.13 eV on average and up to 0.5, 32 changes of volume by 0.6 Å³ and up to 3.8, with transition metals' the worst, and 18 bindings with a vacancy by 0.07 eV and up to 0.2, and all three heats at saturation were 0.3 to 0.7 eV too high; no compound was checked."}, "notes": ["One atom of Mn took the place of one of Cu or Sn in a supercell of 48 atoms that repeats every 9.5 Å, and the atoms were relaxed in the fixed cell. Each of two unlike sites was calculated.", "The values leave out spin–orbit coupling.", "The remaining notes are on the crystal's structure and ground state.", "r²SCAN puts grey tin, the reference for Sn, about 0.1 eV per atom too far below white tin, the metal (against the real difference in Mehl et al., arXiv:2010.07168). So a metal's formation energy can be about 0.1 eV too high for each Sn atom, as our fit to measured intermetallics also finds, with a wide scatter. That changes its energy above the hull only where elemental Sn is a competing phase."], "values": {"replaces": "Cu", "heat_of_solution_from_its_element_eV": 0.02, "chemical_potential_of_the_replaced_atom_for_that_heat_from_its_element_eV": 0.0, "heat_of_solution_at_saturation_eV": 0.28, "change_of_volume_Å3_per_solute_atom": 3.6, "solute_moment_μB": 3.8}, "structure": {"cell": {"a": 5.512, "c": 4.27}, "sites": [["Cu", "6h", 0.8446, 0.6892, 0.25], ["Sn", "2c", "1/3", "2/3", 0.25]], "relaxed_in": "r²SCAN", "starting_structure": "a calculated one from the Materials Project"}, "ground_state": {"method": "r²SCAN", "program": "dft", "energy_above_hull_meV_per_atom": 26, "magnetic_order": "none"}, "notes_on_the_results": {"notes": ["Its heat of solution on Cu is 0.02 eV, counted from antiferromagnetic δ-Mn (space group Im-3m, lower in r²SCAN than its usual form). By these energies the host lies above a mixture of other phases, and so can't grow in equilibrium. The conditions that those would set stand in for its growth, with a chemical potential, counted from the element at 0 K, of 0.00 eV for Cu. The heat would be 0.07 eV on Sn. At saturation the heat on Cu is 0.28 eV, with chemical potentials, counted from the elements at 0 K, of −0.26 eV for Mn and 0.00 eV for Cu, in equilibrium with elemental Cu, elemental Sn and solid MnCuSn from our own calculations. That heat depends on how stable solid MnCuSn really is, for which only a predicted structure was used. The higher the heat at saturation, the less dissolves. The host lies 26 meV per atom above its competing phases of other formulas, and is taken as level with them for the chemical potentials, which is a convention: setting them by the host and some of those phases could move a heat by many times that much.", "With the Mn on Cu, relaxing moves the nearest atoms: 8 Cu by 0.01 Å outwards on average; 4 Sn by 0.05 Å outwards. The Mn ends 0.03 Å off the site, and as nearest neighbours has 8 Cu at 2.62 to 2.89 Å and 4 Sn at 2.77 to 2.80 Å. By the cell's stress and the host's bulk modulus, each atom of Mn would swell the crystal by 3.6 Å³, or 26% of a mean atom's volume. The Mn has a moment of 3.80 μB. A real solute's may fluctuate or be screened, which this calculation can't show, and its size and heat depend on it. The cell has a net moment of 3.96 μB, along the solute's.", "On Sn the Mn would change the volume by −6.0 Å³, has a moment of 4.12 μB, and has 12 Cu at 2.68 Å.", "No site between the atoms was calculated. Each cell was relaxed again after the Mn had been pushed 0.3 Å off its place, so that no symmetry could hold it. That gained no more than 0.02 eV. A lower form may still have been missed. Zero-point motion and the entropy of vibrations are left out."]}, "run_times": {"this_property": ["Choice of a supercell: 2 s on 16 vCPUs (Intel Xeon).", "r²SCAN single point, 3 runs (8 atoms, 1,296 k-points): 19 to 21 s each on 4 vCPUs (AMD EPYC), summing to 59 s.", "r²SCAN single point, 4 runs (48 atoms, spin-polarised): from 41 s (3×3×3 k-mesh) to 9.2 min (6×6×6 k-mesh) on 16 vCPUs (AMD EPYC), summing to 16 min.", "r²SCAN relaxation in a fixed cell, 8 runs (48 atoms, 3×3×3 k-mesh): from 53 s (5 steps) to 3.6 min (spin-polarised, 5 steps) on 16 vCPUs (AMD EPYC), summing to 16 min.", "Together these used 8.6 vCPU-hours.", "Its runs, timed or not, include those on the perfect crystal, but not any shared ones behind its elements' energies and its competing phases."]}}